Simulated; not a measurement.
{"material": "YSn₃ on AlAs(001)", "family": "metallic compounds on III–V and II–VI semiconductors", "design": {"semiconductor": "AlAs", "face": "(001)", "contact": "YSn3"}, "name": "YSn₃ on AlAs(001)", "semiconductor": "AlAs", "semiconductor_face": "(001)", "contact": "YSn3", "contact_structure": "relaxed from COD 4343790", "contact_space_group": "Pm-3m", "spin": "none, so any magnetic order is left out", "terminating_element": null, "segregated_element": null, "method": "Periodic cells of alternating semiconductor and contact, each with two interfaces and its own orientation of the contact, which takes the strain. The learned potential PET-MAD chose each cell's endings and arrangement. Our DFT code then relaxed all but the semiconductor's middle in r²SCAN (PAW, 480 eV). A barrier joins r²SCAN's Fermi level to the bulk's HSE06 band edges through the electrostatic potential in that middle, with spin–orbit coupling in the valence edge. It and the interface energy are means of the cell's two interfaces. The interface energy is against the bulk semiconductor and the strained contact, whose strain energy is the learned potential's, at the chemical potentials given, which are in the middle of any range that is left free, and against the pure element for any added atoms. That with no reservoir has each cell at the potentials that favour it least, of those that the two crystals allow. A relaxation has settled once its forces are under 0.12 eV/Å and the next step promises under 0.03 eV, or once they are under 0.35 eV/Å and two steps have gained under 0.03 eV.", "check_against_measurements": {"summary": "This method failed its comparison with measurements on such contacts. Against 47 published barriers of cleanly laid contacts on III–V crystals, nearly all pure metals and two on an antimony-covered face, it was 0.30 eV off (root mean square), and 0.19 eV too low on average. The difference between two contacts on one crystal was 0.22 eV off, which is worse than the 0.17 eV of predicting none, though the difference between two semiconductors under one metal did beat that. These compounds, the ordered alloys and interface energies are unchecked. So these values are this method's, and aren't known to be a real contact's.", "properties": {}}, "notes": ["arsenic's chemical potential is against its layers as r²SCAN relaxed them, which lie much further apart than in grey arsenic", "every interface is clean and at 0 K; the search lets the outer 3 to 4 Å of each crystal mix, which for a reactive metal can take up most or all of the contact, as that may be only 11 Å thick", "the search is short and can miss the lowest arrangement, and the barriers have no image lowering or band bending", "the k-mesh is shifted to leave out the zone's centre, so states at a band's very edge aren't sampled; a negative barrier means that the Fermi level lies in the band, and its size is rough", "VASP supplied the band edges' small steps from the k-mesh to the true extrema, and the spin–orbit shift"], "caution": "Some of these results are doubtful; see the notes after them.", "electron_barrier_eV": 0.66, "hole_barrier_eV": 1.34, "hse06_band_gap_eV": 1.99, "interface_energy_J_per_m2": 0.03, "interface_energy_with_no_reservoir_J_per_m2": 0.74, "values_are": "means over the cells", "cells_without_a_result": 0, "barrier_standard_error_eV": 0.13, "barrier_standard_error_is": "from these cells' scatter", "chemical_potentials_against_the_elements_eV": {"Al": -0.63, "As": -0.63, "Y": -1.0, "Sn": -0.33}, "cells": [{"contact_face": "(100)", "contact_strains_percent": [-4.4, -4.4], "area_angstrom2": 80.6, "formula": "Al40As44Sn33Y16", "electron_barrier_eV": 0.52, "hole_barrier_eV": 1.47, "interface_energy_J_per_m2": -0.09, "rough_electron_barriers_at_the_semiconductors_upper_and_lower_faces_from_the_field_in_its_middle_eV": [0.6, 0.45], "k_mesh": [4, 4, 1], "largest_force_eV_per_angstrom": 0.074, "relaxation_settled": true, "thickest_mixed_layer_angstrom": 0.0, "contact_atoms": 49, "contact_atoms_over_3.6_angstrom_from_the_semiconductors": 40, "structure_from_the_learned_potential": {"lattice_angstrom": [[4.014, 8.028, 0.0], [-8.028, 4.014, 0.0], [-0.656, 0.749, 40.444]], "species": ["Sn", "Sn", "Sn", "Sn", "Sn", "Sn", "Sn", "Sn", "Y", "Y", "Y", "Y", "As", "As", "As", "As", "As", "Al", "Al", "Al", "Al", "Al", "As", "As", "As", "As", "As", "Al", "Al", "Al", "Al", "Al", "As", "As", "As", "As", "As", "Al", "Al", "Al", "Al", "Al", "As", "As", "As", "As", "As", "Al", "Al", "Al", "Al", "Al", "As", "As", "As", "As", "As", "Al", "Al", "Al", "Al", "Al", "As", "As", "As", "As", "As", "Al", "Al", "Al", "Al", "Al", "As", "As", "As", "As", "As", "Al", "Al", "Al", "Al", "Al", "As", "As", "As", "As", "As", "Al", "Al", "Al", "Al", "Al", "As", "As", "As", "As", "Sn", "Y", "Y", "Y", "Y", "Sn", "Sn", "Sn", "Sn", "Sn", "Sn", "Sn", "Sn", "Sn", "Sn", "Sn", "Sn", "Y", "Y", "Y", "Y", "Sn", "Sn", "Sn", "Sn", "Sn", "Sn", "Sn", "Sn", "Sn", "Sn", "Sn", "Sn", "Y", "Y", "Y", "Y"], "cartesian_positions_angstrom": [[-6.367, 6.904, -15.311], [-2.194, 5.24, -15.231], [-3.459, 8.153, -15.227], [-4.202, 11.197, -15.177], [-0.266, 8.992, -15.111], [-1.388, 2.094, -15.119], [-5.216, 3.99, -15.088], [0.877, 5.989, -15.075], [2.037, 8.036, -12.617], [-1.988, 8.065, -12.476], [-6.003, 7.999, -12.45], [-2.066, 3.978, -12.415], [-4.099, 10.035, -11.538], [-0.05, 1.995, -11.52], [-3.943, 6.036, -11.513], [-0.021, 6.026, -11.506], [-3.937, 1.982, -11.491], [-2.015, 10.14, -10.035], [-6.024, 5.914, -10.029], [2.021, 5.99, -9.891], [-1.984, 1.973, -9.887], [-2.037, 6.077, -9.868], [-6.032, 7.945, -8.575], [-1.998, 8.125, -8.557], [-6.02, 4.011, -8.528], [-2.009, 4.021, -8.519], [2.016, 8.0, -8.489], [-4.019, 8.029, -7.13], [0.012, 4.006, -7.101], [-4.011, 4.02, -7.086], [-0.01, 8.039, -7.086], [-8.018, 4.001, -7.071], [0.001, 10.041, -5.682], [-4.014, 6.032, -5.698], [-4.014, 10.018, -5.689], [0.001, 2.005, -5.686], [-0.002, 6.019, -5.697], [2.007, 6.021, -4.257], [-2.007, 2.007, -4.257], [-2.007, 6.021, -4.257], [-2.007, 10.034, -4.257], [-6.021, 6.021, -4.257], [2.007, 8.028, -2.838], [-2.007, 4.014, -2.838], [-2.007, 8.028, -2.838], [-6.021, 4.014, -2.838], [2.007, 4.014, -2.838], [-4.014, 8.028, -1.419], [4.014, 8.028, -1.419], [0.0, 4.014, -1.419], [0.0, 8.028, -1.419], [-4.014, 4.014, -1.419], [-4.014, 10.034, 0.0], [0.0, 2.007, 0.0], [0.0, 6.021, 0.0], [-4.014, 2.007, 0.0], [-4.014, 6.021, 0.0], [-2.007, 6.021, 1.419], [-2.007, 10.034, 1.419], [-6.021, 6.021, 1.419], [2.007, 6.021, 1.419], [-2.007, 2.007, 1.419], [-2.007, 8.028, 2.838], [-6.021, 4.014, 2.838], [2.007, 4.014, 2.838], [2.007, 8.028, 2.838], [-2.007, 4.014, 2.838], [0.0, 4.014, 4.257], [0.0, 8.028, 4.257], [-4.014, 4.014, 4.257], [-4.014, 8.028, 4.257], [0.0, 0.0, 4.257], [0.013, 6.019, 5.691], [-3.988, 2.005, 5.682], [-4.021, 6.019, 5.673], [-4.015, 10.04, 5.698], [-0.03, 2.005, 5.699], [-1.98, 10.045, 7.064], [-6.034, 6.028, 7.066], [-2.011, 6.002, 7.068], [2.009, 6.046, 7.124], [-2.019, 1.987, 7.152], [-1.962, 8.026, 8.458], [-6.006, 8.021, 8.51], [-6.008, 4.026, 8.504], [-2.094, 4.02, 8.55], [2.044, 8.018, 8.639], [-0.032, 3.936, 9.845], [-3.939, 8.086, 9.867], [-0.044, 7.942, 9.978], [-7.9, 3.99, 10.014], [-4.114, 4.117, 10.027], [-3.94, 6.142, 11.435], [0.041, 5.918, 11.502], [-0.001, 2.039, 11.496], [-3.96, 9.955, 11.511], [-0.149, 10.062, 11.784], [-5.94, 7.895, 12.401], [2.092, 7.931, 12.44], [-1.959, 4.064, 12.463], [-2.025, 7.834, 12.799], [-1.061, 10.102, 14.881], [-5.918, 5.022, 14.896], [0.194, 6.997, 15.131], [-4.065, 8.761, 15.099], [-2.819, 5.749, 15.153], [0.855, 3.897, 15.232], [-1.98, 2.607, 15.214], [3.268, 7.809, 15.29], [1.042, 8.764, 17.605], [-2.934, 10.809, 17.634], [-0.976, 4.801, 17.637], [-4.99, 6.752, 17.437], [2.071, 5.761, 17.792], [-1.989, 7.784, 17.726], [0.036, 1.786, 17.848], [-3.966, 3.75, 17.661], [0.059, 6.812, 20.199], [-3.92, 8.786, 20.18], [-1.98, 2.809, 20.19], [-5.916, 4.766, 20.205], [3.068, 7.792, 20.216], [-0.95, 9.812, 20.193], [1.096, 3.783, 20.205], [-2.967, 5.788, 20.173], [1.089, 8.751, 22.933], [-2.911, 10.852, 22.824], [-0.911, 4.822, 22.772], [-4.941, 6.74, 22.867], [2.146, 5.775, 22.588], [-1.933, 7.803, 22.639], [0.036, 1.821, 22.579], [-3.913, 3.727, 22.653]]}, "structure_relaxed_in_r2scan": {"lattice_angstrom": [[4.014, 8.028, 0.0], [-8.028, 4.014, 0.0], [-0.635, 0.707, 40.341]], "species": ["Sn", "Sn", "Sn", "Sn", "Sn", "Sn", "Sn", "Sn", "Y", "Y", "Y", "Y", "As", "As", "As", "As", "As", "Al", "Al", "Al", "Al", "Al", "As", "As", "As", "As", "As", "Al", "Al", "Al", "Al", "Al", "As", "As", "As", "As", "As", "Al", "Al", "Al", "Al", "Al", "As", "As", "As", "As", "As", "Al", "Al", "Al", "Al", "Al", "As", "As", "As", "As", "As", "Al", "Al", "Al", "Al", "Al", "As", "As", "As", "As", "As", "Al", "Al", "Al", "Al", "Al", "As", "As", "As", "As", "As", "Al", "Al", "Al", "Al", "Al", "As", "As", "As", "As", "As", "Al", "Al", "Al", "Al", "Al", "As", "As", "As", "As", "Sn", "Y", "Y", "Y", "Y", "Sn", "Sn", "Sn", "Sn", "Sn", "Sn", "Sn", "Sn", "Sn", "Sn", "Sn", "Sn", "Y", "Y", "Y", "Y", "Sn", "Sn", "Sn", "Sn", "Sn", "Sn", "Sn", "Sn", "Sn", "Sn", "Sn", "Sn", "Y", "Y", "Y", "Y"], "cartesian_positions_angstrom": [[-6.383, 6.867, -15.284], [-2.229, 5.261, -15.218], [-3.509, 8.193, -15.235], [-4.205, 11.217, -15.159], [-0.259, 9.048, -15.13], [-1.394, 2.115, -15.117], [-5.237, 4.001, -14.991], [0.849, 6.004, -15.096], [2.035, 8.034, -12.669], [-1.968, 8.022, -12.56], [-5.961, 8.026, -12.5], [-2.074, 3.943, -12.454], [-4.086, 10.032, -11.484], [-0.041, 2.003, -11.49], [-3.924, 6.038, -11.48], [-0.011, 6.005, -11.473], [-3.933, 1.956, -11.443], [-2.009, 10.119, -10.027], [-6.016, 5.924, -10.024], [2.019, 5.982, -9.888], [-1.971, 1.969, -9.878], [-2.013, 6.079, -9.871], [-6.034, 7.948, -8.55], [-1.993, 8.114, -8.532], [-6.013, 4.008, -8.527], [-2.007, 4.023, -8.51], [2.017, 7.993, -8.476], [-4.018, 8.027, -7.133], [0.007, 4.003, -7.106], [-4.008, 4.02, -7.1], [-0.007, 8.038, -7.09], [-8.014, 3.998, -7.088], [0.001, 10.044, -5.672], [-4.014, 6.031, -5.685], [-4.012, 10.018, -5.677], [0.0, 2.0, -5.676], [-0.001, 6.016, -5.683], [2.007, 6.021, -4.257], [-2.007, 2.007, -4.257], [-2.007, 6.021, -4.257], [-2.007, 10.034, -4.257], [-6.021, 6.021, -4.257], [2.007, 8.028, -2.838], [-2.007, 4.014, -2.838], [-2.007, 8.028, -2.838], [-6.021, 4.014, -2.838], [2.007, 4.014, -2.838], [-4.014, 8.028, -1.419], [4.014, 8.028, -1.419], [0.0, 4.014, -1.419], [0.0, 8.028, -1.419], [-4.014, 4.014, -1.419], [-4.014, 10.034, 0.0], [0.0, 2.007, 0.0], [0.0, 6.021, 0.0], [-4.014, 2.007, 0.0], [-4.014, 6.021, 0.0], [-2.007, 6.021, 1.419], [-2.007, 10.034, 1.419], [-6.021, 6.021, 1.419], [2.007, 6.021, 1.419], [-2.007, 2.007, 1.419], [-2.007, 8.028, 2.838], [-6.021, 4.014, 2.838], [2.007, 4.014, 2.838], [2.007, 8.028, 2.838], [-2.007, 4.014, 2.838], [0.0, 4.014, 4.257], [0.0, 8.028, 4.257], [-4.014, 4.014, 4.257], [-4.014, 8.028, 4.257], [0.0, 0.0, 4.257], [0.017, 6.021, 5.677], [-3.988, 2.008, 5.671], [-4.025, 6.019, 5.662], [-4.006, 10.038, 5.683], [-0.028, 2.006, 5.686], [-1.975, 10.048, 7.082], [-6.034, 6.032, 7.082], [-2.011, 6.004, 7.071], [2.018, 6.038, 7.127], [-2.018, 1.992, 7.159], [-1.956, 8.024, 8.445], [-6.006, 8.021, 8.506], [-6.006, 4.035, 8.504], [-2.086, 4.033, 8.531], [2.05, 8.011, 8.605], [-0.036, 3.955, 9.853], [-3.931, 8.091, 9.866], [-0.028, 7.946, 9.965], [-7.91, 3.99, 10.014], [-4.1, 4.11, 10.029], [-3.91, 6.153, 11.418], [0.046, 5.923, 11.478], [0.007, 2.052, 11.472], [-3.98, 9.96, 11.493], [-0.088, 10.031, 11.736], [-5.927, 7.909, 12.416], [2.081, 7.947, 12.468], [-1.952, 4.053, 12.514], [-2.032, 7.875, 12.86], [-0.99, 10.039, 14.972], [-5.971, 4.925, 14.986], [0.141, 6.905, 15.142], [-4.079, 8.76, 15.167], [-2.912, 5.771, 15.177], [0.919, 3.846, 15.246], [-1.94, 2.655, 15.262], [3.192, 7.824, 15.314], [1.013, 8.768, 17.537], [-2.943, 10.813, 17.571], [-0.982, 4.821, 17.591], [-4.99, 6.758, 17.487], [2.066, 5.773, 17.766], [-1.997, 7.803, 17.759], [0.02, 1.787, 17.819], [-3.976, 3.755, 17.665], [0.053, 6.815, 20.177], [-3.929, 8.797, 20.155], [-1.989, 2.794, 20.169], [-5.937, 4.745, 20.169], [3.063, 7.802, 20.174], [-0.935, 9.816, 20.2], [1.076, 3.775, 20.158], [-2.933, 5.768, 20.167], [1.075, 8.748, 22.899], [-2.906, 10.852, 22.801], [-0.906, 4.83, 22.757], [-4.953, 6.756, 22.834], [2.146, 5.776, 22.508], [-1.957, 7.819, 22.592], [0.028, 1.806, 22.547], [-3.911, 3.77, 22.635]]}}, {"contact_face": "(110)", "contact_strains_percent": [4.7, -1.3], "area_angstrom2": 96.7, "formula": "Al48As53Sn36Y17", "electron_barrier_eV": 0.79, "hole_barrier_eV": 1.2, "interface_energy_J_per_m2": 0.15, "rough_electron_barriers_at_the_semiconductors_upper_and_lower_faces_from_the_field_in_its_middle_eV": [0.71, 0.87], "k_mesh": [4, 2, 1], "largest_force_eV_per_angstrom": 0.052, "relaxation_settled": true, "thickest_mixed_layer_angstrom": 0.0, "contact_atoms": 53, "contact_atoms_over_3.6_angstrom_from_the_semiconductors": 38, "structure_from_the_learned_potential": {"lattice_angstrom": [[8.028, 0.0, 0.0], [0.0, 12.041, 0.0], [1.807, 4.93, 39.212]], "species": ["Sn", "Sn", "Sn", "Y", "Y", "Y", "Sn", "Sn", "Sn", "Sn", "Sn", "Y", "Y", "Sn", "Y", "Sn", "Y", "As", "As", "As", "As", "As", "As", "Al", "Al", "Al", "Al", "Al", "Al", "As", "As", "As", "As", "As", "As", "Al", "Al", "Al", "Al", "Al", "Al", "As", "As", "As", "As", "As", "As", "Al", "Al", "Al", "Al", "Al", "Al", "As", "As", "As", "As", "As", "As", "Al", "Al", "Al", "Al", "Al", "Al", "As", "As", "As", "As", "As", "As", "Al", "Al", "Al", "Al", "Al", "Al", "As", "As", "As", "As", "As", "As", "Al", "Al", "Al", "Al", "Al", "Al", "As", "As", "As", "As", "As", "As", "Al", "Al", "Al", "Al", "Al", "Al", "As", "As", "As", "As", "As", "As", "Al", "Al", "Al", "Al", "Al", "Al", "As", "As", "As", "As", "As", "Sn", "Y", "Y", "Sn", "Y", "Y", "Sn", "Sn", "Sn", "Sn", "Sn", "Sn", "Y", "Y", "Y", "Sn", "Sn", "Sn", "Sn", "Sn", "Sn", "Sn", "Sn", "Sn", "Sn", "Sn", "Sn", "Y", "Y", "Y", "Sn", "Sn", "Sn", "Sn", "Sn", "Sn"], "cartesian_positions_angstrom": [[6.867, 3.45, -16.522], [4.23, 7.232, -16.548], [1.624, 11.359, -16.144], [4.253, 1.503, -16.713], [1.48, 5.461, -16.731], [6.885, 9.291, -16.592], [7.191, 0.675, -15.006], [6.797, 6.319, -15.095], [4.604, 10.929, -14.928], [1.545, 8.484, -14.827], [2.184, 2.9, -14.793], [4.361, 8.094, -13.476], [7.616, 3.77, -13.436], [4.432, 3.9, -13.152], [2.022, 12.183, -12.916], [7.456, 8.218, -12.758], [5.957, 12.056, -12.276], [0.022, 5.921, -11.52], [4.022, 6.048, -11.537], [3.96, 1.895, -11.388], [3.988, 10.079, -11.428], [8.02, 1.927, -11.353], [0.07, 10.32, -11.325], [6.026, 5.988, -10.104], [2.027, 6.006, -10.097], [1.966, 2.014, -9.884], [6.011, 2.04, -9.851], [2.082, 10.051, -9.878], [5.983, 10.008, -9.872], [2.015, 7.98, -8.58], [2.002, 4.061, -8.557], [6.037, 7.953, -8.569], [6.008, 4.074, -8.53], [2.016, 0.011, -8.466], [6.002, -0.004, -8.471], [4.016, 8.013, -7.134], [8.03, 4.028, -7.116], [0.017, 8.01, -7.128], [3.996, 4.031, -7.11], [8.03, -0.003, -7.066], [4.004, 0.004, -7.043], [4.013, 2.03, -5.675], [4.013, 6.027, -5.686], [4.015, 10.01, -5.685], [8.026, 2.021, -5.685], [8.028, 6.021, -5.686], [8.028, 10.011, -5.689], [6.021, 10.034, -4.257], [6.021, 2.007, -4.257], [6.021, 6.021, -4.257], [2.007, 10.034, -4.257], [2.007, 2.007, -4.257], [2.007, 6.021, -4.257], [6.021, 0.0, -2.838], [6.021, 4.014, -2.838], [6.021, 8.028, -2.838], [2.007, 12.041, -2.838], [2.007, 4.014, -2.838], [2.007, 8.028, -2.838], [0.0, 8.028, -1.419], [0.0, 0.0, -1.419], [0.0, 4.014, -1.419], [4.014, 8.028, -1.419], [4.014, 0.0, -1.419], [4.014, 4.014, -1.419], [0.0, 10.034, 0.0], [0.0, 2.007, 0.0], [0.0, 6.021, 0.0], [4.014, 10.034, 0.0], [4.014, 2.007, 0.0], [4.014, 6.021, 0.0], [2.007, 6.021, 1.419], [2.007, 10.034, 1.419], [2.007, 2.007, 1.419], [6.021, 6.021, 1.419], [6.021, 10.034, 1.419], [6.021, 2.007, 1.419], [2.007, 8.028, 2.838], [2.007, 0.0, 2.838], [2.007, 4.014, 2.838], [6.021, 8.028, 2.838], [6.021, 0.0, 2.838], [6.021, 4.014, 2.838], [4.014, 4.014, 4.257], [4.014, 8.028, 4.257], [4.014, 0.0, 4.257], [8.028, 4.014, 4.257], [8.028, 8.028, 4.257], [8.028, 0.0, 4.257], [3.997, 6.022, 5.697], [4.01, 10.032, 5.681], [4.006, 2.016, 5.667], [8.035, 6.026, 5.703], [8.023, 10.026, 5.704], [8.052, 1.998, 5.684], [6.019, 2.004, 7.039], [6.011, 6.061, 7.089], [2.029, 2.02, 7.111], [2.015, 10.013, 7.108], [6.002, 9.998, 7.105], [2.004, 6.031, 7.145], [6.058, 4.012, 8.457], [5.988, 0.011, 8.467], [2.074, 12.039, 8.524], [2.031, 4.0, 8.589], [2.014, 8.044, 8.59], [5.93, 8.018, 8.588], [8.014, 0.129, 9.795], [4.137, 3.901, 9.915], [7.973, 8.152, 9.911], [7.978, 4.014, 9.942], [4.079, 11.976, 10.009], [3.97, 7.94, 10.126], [7.853, 10.264, 11.298], [0.139, 6.074, 11.404], [3.879, 5.829, 11.426], [4.091, 1.969, 11.441], [7.995, 2.042, 11.478], [3.877, 9.822, 12.058], [1.942, 0.117, 12.277], [2.068, 3.888, 12.517], [6.0, 6.002, 13.02], [6.033, 0.266, 12.908], [0.833, 8.42, 13.186], [5.928, 9.276, 14.214], [6.048, 3.365, 14.521], [3.324, 7.264, 14.66], [3.415, 1.566, 14.664], [0.537, 11.276, 14.802], [0.684, 5.323, 14.911], [3.482, 10.463, 16.076], [6.092, 6.762, 16.167], [0.615, 2.23, 16.281], [3.481, 4.41, 16.132], [6.056, 0.291, 16.177], [0.805, 8.48, 16.313], [0.78, 5.322, 17.892], [3.366, 1.396, 17.772], [6.052, 9.524, 17.886], [6.069, 3.523, 17.755], [0.699, 11.35, 17.815], [3.402, 7.401, 17.879], [6.112, 6.367, 19.35], [0.753, 2.411, 19.443], [3.439, 10.421, 19.32], [3.482, 4.337, 19.683], [6.026, 0.606, 19.425], [0.724, 8.398, 19.485], [6.129, 3.418, 21.19], [0.6, 11.368, 21.021], [3.36, 7.374, 21.148], [3.396, 1.379, 21.16], [6.063, 9.438, 21.109], [0.83, 5.361, 21.207]]}, "structure_relaxed_in_r2scan": {"lattice_angstrom": [[8.028, 0.0, 0.0], [0.0, 12.041, 0.0], [1.86, 5.0, 39.185]], "species": ["Sn", "Sn", "Sn", "Y", "Y", "Y", "Sn", "Sn", "Sn", "Sn", "Sn", "Y", "Y", "Sn", "Y", "Sn", "Y", "As", "As", "As", "As", "As", "As", "Al", "Al", "Al", "Al", "Al", "Al", "As", "As", "As", "As", "As", "As", "Al", "Al", "Al", "Al", "Al", "Al", "As", "As", "As", "As", "As", "As", "Al", "Al", "Al", "Al", "Al", "Al", "As", "As", "As", "As", "As", "As", "Al", "Al", "Al", "Al", "Al", "Al", "As", "As", "As", "As", "As", "As", "Al", "Al", "Al", "Al", "Al", "Al", "As", "As", "As", "As", "As", "As", "Al", "Al", "Al", "Al", "Al", "Al", "As", "As", "As", "As", "As", "As", "Al", "Al", "Al", "Al", "Al", "Al", "As", "As", "As", "As", "As", "As", "Al", "Al", "Al", "Al", "Al", "Al", "As", "As", "As", "As", "As", "Sn", "Y", "Y", "Sn", "Y", "Y", "Sn", "Sn", "Sn", "Sn", "Sn", "Sn", "Y", "Y", "Y", "Sn", "Sn", "Sn", "Sn", "Sn", "Sn", "Sn", "Sn", "Sn", "Sn", "Sn", "Sn", "Y", "Y", "Y", "Sn", "Sn", "Sn", "Sn", "Sn", "Sn"], "cartesian_positions_angstrom": [[6.777, 3.325, -16.488], [4.131, 7.201, -16.488], [1.523, 11.46, -16.221], [4.144, 1.448, -16.792], [1.365, 5.404, -16.742], [6.898, 9.217, -16.644], [7.14, 0.724, -14.982], [6.609, 6.18, -15.137], [4.671, 10.936, -14.954], [1.621, 8.734, -14.817], [2.303, 3.013, -14.765], [4.368, 8.109, -13.416], [7.718, 3.799, -13.381], [4.506, 3.908, -13.09], [2.015, 12.229, -13.038], [7.524, 8.172, -12.863], [5.957, 12.043, -12.27], [0.033, 5.935, -11.485], [4.022, 6.047, -11.495], [3.969, 1.873, -11.363], [4.004, 10.095, -11.392], [8.019, 1.9, -11.335], [0.07, 10.296, -11.366], [6.031, 6.008, -10.087], [2.031, 6.018, -10.066], [1.974, 1.998, -9.886], [6.009, 2.037, -9.852], [2.06, 10.052, -9.899], [6.007, 10.003, -9.876], [2.018, 7.996, -8.565], [2.005, 4.05, -8.552], [6.044, 7.966, -8.553], [6.014, 4.071, -8.531], [2.018, -0.0, -8.463], [6.014, -0.007, -8.472], [4.019, 8.02, -7.134], [8.034, 4.023, -7.12], [0.022, 8.01, -7.123], [4.0, 4.03, -7.115], [8.034, -0.007, -7.069], [4.012, 0.001, -7.054], [4.015, 2.027, -5.674], [4.014, 6.029, -5.683], [4.016, 10.014, -5.677], [8.027, 2.019, -5.68], [8.029, 6.017, -5.68], [8.028, 10.012, -5.679], [6.021, 10.034, -4.257], [6.021, 2.007, -4.257], [6.021, 6.021, -4.257], [2.007, 10.034, -4.257], [2.007, 2.007, -4.257], [2.007, 6.021, -4.257], [6.021, 0.0, -2.838], [6.021, 4.014, -2.838], [6.021, 8.028, -2.838], [2.007, 12.041, -2.838], [2.007, 4.014, -2.838], [2.007, 8.028, -2.838], [0.0, 8.028, -1.419], [0.0, 0.0, -1.419], [0.0, 4.014, -1.419], [4.014, 8.028, -1.419], [4.014, 0.0, -1.419], [4.014, 4.014, -1.419], [0.0, 10.034, 0.0], [0.0, 2.007, 0.0], [0.0, 6.021, 0.0], [4.014, 10.034, 0.0], [4.014, 2.007, 0.0], [4.014, 6.021, 0.0], [2.007, 6.021, 1.419], [2.007, 10.034, 1.419], [2.007, 2.007, 1.419], [6.021, 6.021, 1.419], [6.021, 10.034, 1.419], [6.021, 2.007, 1.419], [2.007, 8.028, 2.838], [2.007, 0.0, 2.838], [2.007, 4.014, 2.838], [6.021, 8.028, 2.838], [6.021, 0.0, 2.838], [6.021, 4.014, 2.838], [4.014, 4.014, 4.257], [4.014, 8.028, 4.257], [4.014, 0.0, 4.257], [8.028, 4.014, 4.257], [8.028, 8.028, 4.257], [8.028, 0.0, 4.257], [4.003, 6.022, 5.691], [4.014, 10.032, 5.678], [4.008, 2.016, 5.66], [8.04, 6.024, 5.69], [8.027, 10.029, 5.695], [8.053, 1.998, 5.674], [6.023, 2.004, 7.045], [6.022, 6.054, 7.095], [2.029, 2.012, 7.112], [2.018, 10.017, 7.114], [6.01, 10.004, 7.113], [2.007, 6.028, 7.146], [6.068, 4.007, 8.452], [5.988, 0.015, 8.474], [2.064, 12.038, 8.521], [2.024, 3.997, 8.563], [2.024, 8.04, 8.572], [5.965, 8.019, 8.577], [8.008, 0.132, 9.816], [4.124, 3.898, 9.893], [8.002, 8.163, 9.927], [7.99, 4.011, 9.945], [4.071, 12.002, 10.008], [3.992, 7.952, 10.094], [7.856, 10.272, 11.325], [0.176, 6.067, 11.4], [3.886, 5.842, 11.364], [4.074, 1.986, 11.445], [8.001, 2.056, 11.475], [3.84, 9.829, 12.007], [1.946, 0.14, 12.304], [2.11, 3.94, 12.599], [5.991, 6.0, 12.985], [6.022, 0.351, 12.995], [0.808, 8.398, 13.241], [5.908, 9.36, 14.18], [5.994, 3.37, 14.529], [3.323, 7.134, 14.631], [3.318, 1.407, 14.77], [0.546, 11.274, 14.833], [0.619, 5.287, 14.96], [3.422, 10.14, 16.072], [6.068, 6.836, 16.073], [0.536, 2.229, 16.285], [3.446, 4.334, 16.107], [5.971, 0.213, 16.23], [0.727, 8.439, 16.348], [0.775, 5.368, 17.894], [3.309, 1.243, 17.815], [6.087, 9.524, 17.877], [6.038, 3.615, 17.707], [0.692, 11.355, 17.81], [3.392, 7.316, 17.858], [6.115, 6.434, 19.244], [0.831, 2.464, 19.382], [3.494, 10.428, 19.308], [3.5, 4.368, 19.649], [6.113, 0.743, 19.459], [0.771, 8.428, 19.48], [6.143, 3.471, 21.225], [0.579, 11.396, 20.988], [3.317, 7.424, 21.09], [3.446, 1.413, 21.154], [6.087, 9.502, 21.124], [0.824, 5.382, 21.204]]}}], "notes_on_the_results": {"notes": ["in cells 1 and 2 the two interfaces together are rich in the semiconductor's anions, as the search could choose among a face's endings and add atoms; a real contact with fewer to draw on could have another barrier", "a negative interface energy may mean that the two crystals gain by reacting, or may come from where a free chemical potential was put in its range. The barrier is that of the arrangements found, and another search could give a different one", "the search could add or remove atoms at the chemical potentials given, as if from a reservoir, and the interface energy includes what that gained; had the two crystals been their only source, with pure elements left over, the same cells would give 0.74 J/m², or less if those elements reacted in turn"]}, "run_times": ["structure search with the learned potential PET-MAD, 2 runs (133 to 154 atoms): 417 to 768 s each on 16 vCPUs (AMD EPYC, Intel Xeon).", "r²SCAN relaxation in our DFT code, 2 runs (133 to 154 atoms): 91 to 257 s each on 16 vCPUs (AMD EPYC, Intel Xeon).", "r²SCAN single point in our DFT code (133 atoms): 1,280 s on 16 vCPUs (Intel Xeon).", "r²SCAN single point in our DFT code (154 atoms): 173 s on 16 vCPUs (AMD EPYC)."]}